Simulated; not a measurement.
{"material": "amorphous Nb₀.₆Hf₀.₄O₁.₄N₀.₆ on 4H-SiC", "family": "amorphous insulators on GaN and silicon carbide", "design": {"channel": "4H-SiC", "host": "Nb", "guest": "Hf", "share": 0.4, "nitrogen": 0.3}, "what": "one periodic stack of amorphous Nb₀.₆Hf₀.₄O₁.₄N₀.₆ and 4H-SiC(0001), with two interfaces", "formula": "Hf13Nb19C120H24N23O51Si120", "method": "Quenched from the melt with the learned potential PET-MAD, and partly relaxed in r²SCAN with the channel's inner planes held. The barriers use this stack's line-up, HSE06 edges for the channel, and dielectric-dependent PBE0 edges for the vibrating glass. The channel is two mirrored halves, whose backs are capped with hydrogen and face each other across a gap.", "check_against_measurements": {"summary": "Barriers for holes were compared with 18 photoemission values from three groups, mostly of simple oxides on GaN. A change of insulator within one group's values was 0.63 eV off, against 1.03 eV for predicting no change, but among the metal oxides alone it was hardly better than predicting no change. Barriers for electrons failed the same check (1.6 eV off, no better than no change), and oxynitrides, the interface's own dipole and the other properties are unchecked.", "properties": {"barrier for holes": {"bar": "missed, with an error in a change of 0.63 eV, where 0.5 was allowed and predicting no change gives 1.03", "least_change_taken_as_resolved": "0.65 eV"}}, "failed": {"barrier for electrons": "an error in a change of 1.63 eV, against a bar of 0.50 and 1.60 for predicting no change"}}, "known_limit": "Against 12 measured cases on GaN and SiC, ten of this method's conduction edges were within about 0.8 eV, as often high as low. MgO's was about 3 eV too low, and that of an oxide of Al and Ti 1.5 eV too high. So a change in the barrier for electrons between insulators was no better than predicting none.", "caveats": ["By our own rule, a cell is partly crystallised if its cations' strongest Bragg peak is over half a perfect crystal's. Glassy ones have 0.15 to 0.4 of it, and some lie between.", "The hybrid's gaps of these glasses can miss those of real films by about 2 eV either way. Silica's is 9.9 eV against a measured 8.9 (Afanas'ev and Stesmans, 2000), and MgO's barriers on GaN are 2.3 eV for holes and 0.1 for electrons, against a measured 1.2 and 2.8 (Supardan and colleagues, 2019)."], "quench_ps": 13.8, "partly_crystallised": false, "strongest_bragg_peak_of_the_cations": 0.338, "barriers_ev": {"electrons": -0.663, "holes": 0.934}, "r2scan_gap_at_one_k_point_ev": 1.662, "largest_force_left_ev_angstrom": 0.134, "structure_from_learned_potential": {"lattice_angstrom": [[9.228, 5.328, 0.0], [-9.228, 5.328, 0.0], [0.0, 0.0, 45.583]], "sites_fractional": [["Si", 0.0048, 0.5035, 0.6011], ["Si", 0.1682, 0.8391, 0.6023], ["Si", 0.0011, 0.0046, 0.5996], ["Si", 0.1653, 0.3344, 0.6022], ["Si", 0.334, 0.6711, 0.6014], ["Si", 0.3364, 0.1698, 0.602], ["Si", 0.499, 0.5001, 0.603], ["Si", 0.6681, 0.836, 0.6016], ["Si", 0.4985, 0.0045, 0.6032], ["Si", 0.6678, 0.3425, 0.6022], ["Si", 0.8347, 0.6684, 0.6004], ["Si", 0.8329, 0.1709, 0.6014], ["C", 0.1688, 0.672, 0.5873], ["C", 0.3336, 0.0026, 0.5878], ["C", 0.169, 0.1703, 0.5879], ["C", 0.3331, 0.5021, 0.5888], ["C", 0.5018, 0.8377, 0.5882], ["C", 0.5004, 0.3371, 0.5876], ["C", 0.6658, 0.6672, 0.588], ["C", 0.8331, 0.0033, 0.5872], ["C", 0.6654, 0.1716, 0.5882], ["C", 0.8367, 0.5035, 0.5878], ["C", 0.0009, 0.8363, 0.5873], ["C", 0.0011, 0.3352, 0.5875], ["Si", 0.1672, 0.668, 0.5461], ["Si", 0.3335, 0.0003, 0.5464], ["Si", 0.1673, 0.1676, 0.5462], ["Si", 0.3332, 0.5002, 0.5466], ["Si", 0.5003, 0.8344, 0.5465], ["Si", 0.5001, 0.3338, 0.5463], ["Si", 0.666, 0.6663, 0.5463], ["Si", 0.8328, 0.0004, 0.5459], ["Si", 0.6659, 0.1674, 0.5466], ["Si", 0.8337, 0.5003, 0.5461], ["Si", 0.0004, 0.8336, 0.5459], ["Si", 0.0003, 0.3336, 0.5461], ["C", 0.1667, 0.5, 0.5323], ["C", 0.3333, 0.8333, 0.5323], ["C", 0.1667, 1.0, 0.5323], ["C", 0.3333, 0.3333, 0.5323], ["C", 0.5, 0.6667, 0.5323], ["C", 0.5, 0.1667, 0.5323], ["C", 0.6667, 0.5, 0.5323], ["C", 0.8333, 0.8333, 0.5323], ["C", 0.6667, 1.0, 0.5323], ["C", 0.8333, 0.3333, 0.5323], ["C", 0.0, 0.6667, 0.5323], ["C", 0.0, 0.1667, 0.5323], ["Si", 0.1667, 0.5, 0.4907], ["Si", 0.3333, 0.8333, 0.4907], ["Si", 0.1667, 1.0, 0.4907], ["Si", 0.3333, 0.3333, 0.4907], ["Si", 0.5, 0.6667, 0.4907], ["Si", 0.5, 0.1667, 0.4907], ["Si", 0.6667, 0.5, 0.4907], ["Si", 0.8333, 0.8333, 0.4907], ["Si", 0.6667, 1.0, 0.4907], ["Si", 0.8333, 0.3333, 0.4907], ["Si", 0.0, 0.6667, 0.4907], ["Si", 0.0, 0.1667, 0.4907], ["C", 0.1667, 0.6667, 0.4769], ["C", 0.3333, 0.0, 0.4769], ["C", 0.1667, 0.1667, 0.4769], ["C", 0.3333, 0.5, 0.4769], ["C", 0.5, 0.8333, 0.4769], ["C", 0.5, 0.3333, 0.4769], ["C", 0.6667, 0.6667, 0.4769], ["C", 0.8333, 0.0, 0.4769], ["C", 0.6667, 0.1667, 0.4769], ["C", 0.8333, 0.5, 0.4769], ["C", 0.0, 0.8333, 0.4769], ["C", 0.0, 0.3333, 0.4769], ["Si", 0.1667, 0.6667, 0.4355], ["Si", 0.3333, 0.0, 0.4355], ["Si", 0.1667, 0.1667, 0.4355], ["Si", 0.3333, 0.5, 0.4355], ["Si", 0.5, 0.8333, 0.4355], ["Si", 0.5, 0.3333, 0.4355], ["Si", 0.6667, 0.6667, 0.4355], ["Si", 0.8333, 0.0, 0.4355], ["Si", 0.6667, 0.1667, 0.4355], ["Si", 0.8333, 0.5, 0.4355], ["Si", 0.0, 0.8333, 0.4355], ["Si", 0.0, 0.3333, 0.4355], ["C", 1.0, 0.5, 0.4218], ["C", 0.1667, 0.8333, 0.4218], ["C", 0.0, 0.0, 0.4218], ["C", 0.1667, 0.3333, 0.4218], ["C", 0.3333, 0.6667, 0.4218], ["C", 0.3333, 0.1667, 0.4218], ["C", 0.5, 0.5, 0.4218], ["C", 0.6667, 0.8333, 0.4218], ["C", 0.5, 1.0, 0.4218], ["C", 0.6667, 0.3333, 0.4218], ["C", 0.8333, 0.6667, 0.4218], ["C", 0.8333, 0.1667, 0.4218], ["Si", 1.0, 0.5, 0.3802], ["Si", 0.1667, 0.8333, 0.3802], ["Si", 0.0, 0.0, 0.3802], ["Si", 0.1667, 0.3333, 0.3802], ["Si", 0.3333, 0.6667, 0.3802], ["Si", 0.3333, 0.1667, 0.3802], ["Si", 0.5, 0.5, 0.3802], ["Si", 0.6667, 0.8333, 0.3802], ["Si", 0.5, 1.0, 0.3802], ["Si", 0.6667, 0.3333, 0.3802], ["Si", 0.8333, 0.6667, 0.3802], ["Si", 0.8333, 0.1667, 0.3802], ["C", 0.1667, 0.6667, 0.3664], ["C", 0.3333, 0.0, 0.3664], ["C", 0.1667, 0.1667, 0.3664], ["C", 0.3333, 0.5, 0.3664], ["C", 0.5, 0.8333, 0.3664], ["C", 0.5, 0.3333, 0.3664], ["C", 0.6667, 0.6667, 0.3664], ["C", 0.8333, 0.0, 0.3664], ["C", 0.6667, 0.1667, 0.3664], ["C", 0.8333, 0.5, 0.3664], ["C", 0.0, 0.8333, 0.3664], ["C", 0.0, 0.3333, 0.3664], ["H", 0.1667, 0.6667, 0.3429], ["H", 0.3333, 0.0, 0.3429], ["H", 0.1667, 0.1667, 0.3429], ["H", 0.3333, 0.5, 0.3429], ["H", 0.5, 0.8333, 0.3429], ["H", 0.5, 0.3333, 0.3429], ["H", 0.6667, 0.6667, 0.3429], ["H", 0.8333, 0.0, 0.3429], ["H", 0.6667, 0.1667, 0.3429], ["H", 0.8333, 0.5, 0.3429], ["H", 0.0, 0.8333, 0.3429], ["H", 0.0, 0.3333, 0.3429], ["Si", 0.9993, 0.5007, 0.0007], ["Si", 0.1672, 0.8361, 0.0013], ["Si", 0.0014, 0.0008, 0.0023], ["Si", 0.165, 0.3373, 0.0027], ["Si", 0.3329, 0.672, 0.9978], ["Si", 0.3323, 0.1697, 0.9998], ["Si", 0.4959, 0.5039, 0.9992], ["Si", 0.6705, 0.839, 0.999], ["Si", 0.5013, 0.0063, 0.9981], ["Si", 0.6669, 0.3349, 0.9982], ["Si", 0.8328, 0.6658, 0.0004], ["Si", 0.8372, 0.1684, 0.0007], ["C", 0.168, 0.669, 0.0133], ["C", 0.3348, 0.004, 0.0134], ["C", 0.1673, 0.1686, 0.0145], ["C", 0.3333, 0.5067, 0.0141], ["C", 0.5012, 0.8376, 0.0119], ["C", 0.5006, 0.3369, 0.0124], ["C", 0.666, 0.6691, 0.0127], ["C", 0.8343, 0.0011, 0.0145], ["C", 0.6686, 0.1698, 0.0125], ["C", 0.8309, 0.4994, 0.0138], ["C", 0.9992, 0.8329, 0.0147], ["C", 0.9981, 0.3349, 0.015], ["Si", 0.1675, 0.6669, 0.0551], ["Si", 0.334, 0.001, 0.055], ["Si", 0.1671, 0.1668, 0.0557], ["Si", 0.3338, 0.5021, 0.0553], ["Si", 0.5001, 0.834, 0.0544], ["Si", 0.5004, 0.3342, 0.0546], ["Si", 0.6664, 0.6671, 0.0548], ["Si", 0.833, 0.9998, 0.0557], ["Si", 0.6669, 0.1674, 0.0547], ["Si", 0.8323, 0.4994, 0.0552], ["Si", 0.9997, 0.8329, 0.0558], ["Si", 0.9992, 0.3335, 0.0558], ["C", 0.1667, 0.5, 0.0689], ["C", 0.3333, 0.8333, 0.0689], ["C", 0.1667, 1.0, 0.0689], ["C", 0.3333, 0.3333, 0.0689], ["C", 0.5, 0.6667, 0.0689], ["C", 0.5, 0.1667, 0.0689], ["C", 0.6667, 0.5, 0.0689], ["C", 0.8333, 0.8333, 0.0689], ["C", 0.6667, 1.0, 0.0689], ["C", 0.8333, 0.3333, 0.0689], ["C", 0.0, 0.6667, 0.0689], ["C", 0.0, 0.1667, 0.0689], ["Si", 0.1667, 0.5, 0.1105], ["Si", 0.3333, 0.8333, 0.1105], ["Si", 0.1667, 1.0, 0.1105], ["Si", 0.3333, 0.3333, 0.1105], ["Si", 0.5, 0.6667, 0.1105], ["Si", 0.5, 0.1667, 0.1105], ["Si", 0.6667, 0.5, 0.1105], ["Si", 0.8333, 0.8333, 0.1105], ["Si", 0.6667, 1.0, 0.1105], ["Si", 0.8333, 0.3333, 0.1105], ["Si", 0.0, 0.6667, 0.1105], ["Si", 0.0, 0.1667, 0.1105], ["C", 0.1667, 0.6667, 0.1243], ["C", 0.3333, 0.0, 0.1243], ["C", 0.1667, 0.1667, 0.1243], ["C", 0.3333, 0.5, 0.1243], ["C", 0.5, 0.8333, 0.1243], ["C", 0.5, 0.3333, 0.1243], ["C", 0.6667, 0.6667, 0.1243], ["C", 0.8333, 0.0, 0.1243], ["C", 0.6667, 0.1667, 0.1243], ["C", 0.8333, 0.5, 0.1243], ["C", 0.0, 0.8333, 0.1243], ["C", 0.0, 0.3333, 0.1243], ["Si", 0.1667, 0.6667, 0.1657], ["Si", 0.3333, 0.0, 0.1657], ["Si", 0.1667, 0.1667, 0.1657], ["Si", 0.3333, 0.5, 0.1657], ["Si", 0.5, 0.8333, 0.1657], ["Si", 0.5, 0.3333, 0.1657], ["Si", 0.6667, 0.6667, 0.1657], ["Si", 0.8333, 0.0, 0.1657], ["Si", 0.6667, 0.1667, 0.1657], ["Si", 0.8333, 0.5, 0.1657], ["Si", 0.0, 0.8333, 0.1657], ["Si", 0.0, 0.3333, 0.1657], ["C", 1.0, 0.5, 0.1794], ["C", 0.1667, 0.8333, 0.1794], ["C", 0.0, 0.0, 0.1794], ["C", 0.1667, 0.3333, 0.1794], ["C", 0.3333, 0.6667, 0.1794], ["C", 0.3333, 0.1667, 0.1794], ["C", 0.5, 0.5, 0.1794], ["C", 0.6667, 0.8333, 0.1794], ["C", 0.5, 1.0, 0.1794], ["C", 0.6667, 0.3333, 0.1794], ["C", 0.8333, 0.6667, 0.1794], ["C", 0.8333, 0.1667, 0.1794], ["Si", 1.0, 0.5, 0.2209], ["Si", 0.1667, 0.8333, 0.2209], ["Si", 0.0, 0.0, 0.2209], ["Si", 0.1667, 0.3333, 0.2209], ["Si", 0.3333, 0.6667, 0.2209], ["Si", 0.3333, 0.1667, 0.2209], ["Si", 0.5, 0.5, 0.2209], ["Si", 0.6667, 0.8333, 0.2209], ["Si", 0.5, 1.0, 0.2209], ["Si", 0.6667, 0.3333, 0.2209], ["Si", 0.8333, 0.6667, 0.2209], ["Si", 0.8333, 0.1667, 0.2209], ["C", 0.1667, 0.6667, 0.2348], ["C", 0.3333, 0.0, 0.2348], ["C", 0.1667, 0.1667, 0.2348], ["C", 0.3333, 0.5, 0.2348], ["C", 0.5, 0.8333, 0.2348], ["C", 0.5, 0.3333, 0.2348], ["C", 0.6667, 0.6667, 0.2348], ["C", 0.8333, 0.0, 0.2348], ["C", 0.6667, 0.1667, 0.2348], ["C", 0.8333, 0.5, 0.2348], ["C", 0.0, 0.8333, 0.2348], ["C", 0.0, 0.3333, 0.2348], ["H", 0.1667, 0.6667, 0.2583], ["H", 0.3333, 0.0, 0.2583], ["H", 0.1667, 0.1667, 0.2583], ["H", 0.3333, 0.5, 0.2583], ["H", 0.5, 0.8333, 0.2583], ["H", 0.5, 0.3333, 0.2583], ["H", 0.6667, 0.6667, 0.2583], ["H", 0.8333, 0.0, 0.2583], ["H", 0.6667, 0.1667, 0.2583], ["H", 0.8333, 0.5, 0.2583], ["H", 0.0, 0.8333, 0.2583], ["H", 0.0, 0.3333, 0.2583], ["Hf", 0.8656, 0.068, 0.7807], ["O", 0.8389, 0.6801, 0.6371], ["O", 0.2135, 0.7157, 0.8754], ["N", 0.1704, 0.8452, 0.6409], ["O", 0.4489, 0.772, 0.9063], ["Hf", 0.917, 0.3893, 0.7719], ["N", 0.3389, 0.0026, 0.8451], ["O", 0.1618, 0.8408, 0.9654], ["O", 0.8085, 0.4191, 0.8052], ["Nb", 0.1763, 0.3118, 0.6794], ["O", 0.6694, 0.3343, 0.9612], ["O", 0.986, 0.0345, 0.756], ["N", 0.9923, 0.8104, 0.8515], ["O", 0.0748, 0.1809, 0.9217], ["Nb", 0.1277, 0.7218, 0.7633], ["O", 0.1951, 0.4948, 0.6924], ["O", 0.2403, 0.9824, 0.7101], ["O", 0.5856, 0.6321, 0.9068], ["O", 0.3745, 0.3871, 0.6957], ["O", 0.3159, 0.8028, 0.7495], ["N", 0.8027, 0.1886, 0.754], ["O", 0.8142, 0.0879, 0.9027], ["N", 0.6692, 0.3629, 0.6401], ["Nb", 0.1517, 0.682, 0.6619], ["N", 0.5751, 0.1475, 0.8923], ["O", 0.8498, 0.1505, 0.9649], ["O", 0.0278, 0.6805, 0.9193], ["O", 0.5082, 0.7173, 0.6986], ["Nb", 0.8271, 0.1647, 0.7124], ["Hf", 0.529, 0.6922, 0.7953], ["Nb", 0.4764, 0.4479, 0.7348], ["Nb", 0.9924, 0.813, 0.9416], ["O", 0.4997, 0.0242, 0.9625], ["Hf", 0.87, 0.6496, 0.716], ["O", 0.9009, 0.8855, 0.9165], ["Nb", 0.8429, 0.8196, 0.8348], ["N", 0.4725, 0.5116, 0.9614], ["O", 0.4688, 0.7628, 0.8322], ["Hf", 0.6732, 0.1894, 0.6601], ["N", 0.1421, 0.7475, 0.8032], ["Hf", 0.8458, 0.4795, 0.9355], ["N", 0.4961, 0.0085, 0.6413], ["Hf", 0.5066, 0.8351, 0.6653], ["O", 0.6844, 0.1162, 0.8351], ["O", 0.9926, 0.9986, 0.6359], ["Hf", 0.8168, 0.0794, 0.8574], ["O", 0.3348, 0.6818, 0.6376], ["Hf", 0.4664, 0.1348, 0.9301], ["N", 0.3166, 0.8048, 0.6871], ["Nb", 0.1784, 0.8167, 0.8437], ["Nb", 0.8603, 0.0212, 0.9366], ["O", 0.4647, 0.5359, 0.8601], ["N", 0.0115, 0.1857, 0.704], ["O", 0.9318, 0.3852, 0.9109], ["N", 0.499, 0.1989, 0.685], ["Hf", 0.0675, 0.0081, 0.7178], ["Nb", 0.3183, 0.0318, 0.6722], ["O", 0.9919, 0.4952, 0.9655], ["Nb", 0.5339, 0.146, 0.8535], ["O", 0.3409, 0.6894, 0.9604], ["O", 0.5572, 0.4019, 0.7703], ["Hf", 0.2511, 0.7586, 0.9184], ["Nb", 0.5198, 0.6859, 0.9403], ["O", 0.0009, 0.6336, 0.6899], ["O", 0.3446, 0.1719, 0.6375], ["O", 0.276, 0.3021, 0.7501], ["O", 0.0261, 0.2887, 0.7923], ["O", 0.3331, 0.1807, 0.9631], ["N", 0.4271, 0.299, 0.9084], ["Nb", 0.6525, 0.4491, 0.8073], ["O", 0.9104, 0.022, 0.8236], ["N", 0.7244, 0.849, 0.8636], ["O", 0.0119, 0.2633, 0.8613], ["N", 0.1377, 0.5228, 0.7578], ["O", 0.8209, 0.3119, 0.6946], ["O", 0.1855, 0.1269, 0.6802], ["O", 0.0282, 0.8141, 0.744], ["N", 0.4459, 0.5912, 0.7525], ["Nb", 0.2181, 0.4105, 0.7745], ["O", 0.4974, 0.4896, 0.639], ["Nb", 0.5481, 0.3881, 0.6697], ["O", 0.1578, 0.3253, 0.6385], ["N", 0.8433, 0.6627, 0.962], ["Nb", 0.0555, 0.3234, 0.8998], ["O", 0.9979, 0.9881, 0.966], ["O", 0.0259, 0.5152, 0.6365], ["N", 0.6934, 0.648, 0.8116], ["O", 0.1641, 0.3388, 0.9677], ["Hf", 0.329, 0.6656, 0.7192], ["Nb", 0.8454, 0.8404, 0.656], ["O", 0.2469, 0.4586, 0.9101], ["O", 0.8276, 0.177, 0.6369], ["N", 0.6473, 0.5049, 0.7066], ["Nb", 0.5167, 0.7237, 0.8691], ["N", 0.6813, 0.8475, 0.9596], ["O", 0.6692, 0.0219, 0.6897], ["O", 0.7358, 0.496, 0.9007], ["N", 0.8859, 0.8425, 0.6969], ["N", 0.5647, 0.3499, 0.8439], ["Hf", 0.2936, 0.3267, 0.9386], ["O", 0.6764, 0.8851, 0.7833], ["Nb", 0.5583, 0.444, 0.884], ["O", 0.293, 0.9548, 0.9163], ["O", 0.9052, 0.5489, 0.7512], ["O", 0.3373, 0.4957, 0.8058], ["N", 0.6758, 0.8333, 0.64]]}, "structure_after_r2scan": {"lattice_angstrom": [[9.228, 5.328, 0.0], [-9.228, 5.328, 0.0], [0.0, 0.0, 45.583]], "sites_fractional": [["Si", 0.0053, 0.4994, 0.6007], ["Si", 0.169, 0.8352, 0.6022], ["Si", 0.0004, 0.9997, 0.5997], ["Si", 0.1649, 0.3295, 0.6016], ["Si", 0.3337, 0.6658, 0.6006], ["Si", 0.3381, 0.1683, 0.6018], ["Si", 0.5006, 0.4972, 0.6019], ["Si", 0.6688, 0.8318, 0.6015], ["Si", 0.4984, 0.9988, 0.6034], ["Si", 0.669, 0.3367, 0.6013], ["Si", 0.8349, 0.6652, 0.5998], ["Si", 0.8335, 0.1671, 0.6011], ["C", 0.169, 0.6687, 0.5871], ["C", 0.3344, 0.0004, 0.5881], ["C", 0.169, 0.1659, 0.5879], ["C", 0.3331, 0.4977, 0.5885], ["C", 0.502, 0.8336, 0.5882], ["C", 0.5017, 0.3338, 0.5871], ["C", 0.6667, 0.6644, 0.5875], ["C", 0.8337, 0.0001, 0.5873], ["C", 0.6656, 0.1665, 0.588], ["C", 0.8373, 0.5003, 0.5876], ["C", 0.0017, 0.833, 0.5873], ["C", 0.0012, 0.3316, 0.5872], ["Si", 0.1671, 0.6675, 0.546], ["Si", 0.3337, 0.9999, 0.5465], ["Si", 0.1672, 0.1666, 0.5462], ["Si", 0.3331, 0.4993, 0.5464], ["Si", 0.5006, 0.8339, 0.5464], ["Si", 0.5002, 0.3332, 0.546], ["Si", 0.6662, 0.666, 0.5461], ["Si", 0.8329, 0.9999, 0.546], ["Si", 0.6657, 0.1663, 0.5465], ["Si", 0.8339, 0.4998, 0.546], ["Si", 0.0007, 0.8332, 0.5459], ["Si", 0.0003, 0.3329, 0.546], ["C", 0.1667, 0.5, 0.5323], ["C", 0.3333, 0.8333, 0.5323], ["C", 0.1667, 1.0, 0.5323], ["C", 0.3333, 0.3333, 0.5323], ["C", 0.5, 0.6667, 0.5323], ["C", 0.5, 0.1667, 0.5323], ["C", 0.6667, 0.5, 0.5323], ["C", 0.8333, 0.8333, 0.5323], ["C", 0.6667, 1.0, 0.5323], ["C", 0.8333, 0.3333, 0.5323], ["C", 0.0, 0.6667, 0.5323], ["C", 0.0, 0.1667, 0.5323], ["Si", 0.1667, 0.5, 0.4907], ["Si", 0.3333, 0.8333, 0.4907], ["Si", 0.1667, 1.0, 0.4907], ["Si", 0.3333, 0.3333, 0.4907], ["Si", 0.5, 0.6667, 0.4907], ["Si", 0.5, 0.1667, 0.4907], ["Si", 0.6667, 0.5, 0.4907], ["Si", 0.8333, 0.8333, 0.4907], ["Si", 0.6667, 1.0, 0.4907], ["Si", 0.8333, 0.3333, 0.4907], ["Si", 0.0, 0.6667, 0.4907], ["Si", 0.0, 0.1667, 0.4907], ["C", 0.1667, 0.6667, 0.4769], ["C", 0.3333, 0.0, 0.4769], ["C", 0.1667, 0.1667, 0.4769], ["C", 0.3333, 0.5, 0.4769], ["C", 0.5, 0.8333, 0.4769], ["C", 0.5, 0.3333, 0.4769], ["C", 0.6667, 0.6667, 0.4769], ["C", 0.8333, 0.0, 0.4769], ["C", 0.6667, 0.1667, 0.4769], ["C", 0.8333, 0.5, 0.4769], ["C", 0.0, 0.8333, 0.4769], ["C", 0.0, 0.3333, 0.4769], ["Si", 0.1667, 0.6667, 0.4355], ["Si", 0.3333, 0.0, 0.4355], ["Si", 0.1667, 0.1667, 0.4355], ["Si", 0.3333, 0.5, 0.4355], ["Si", 0.5, 0.8333, 0.4355], ["Si", 0.5, 0.3333, 0.4355], ["Si", 0.6667, 0.6667, 0.4355], ["Si", 0.8333, 0.0, 0.4355], ["Si", 0.6667, 0.1667, 0.4355], ["Si", 0.8333, 0.5, 0.4355], ["Si", 0.0, 0.8333, 0.4355], ["Si", 0.0, 0.3333, 0.4355], ["C", 1.0, 0.5, 0.4218], ["C", 0.1667, 0.8333, 0.4218], ["C", 0.0, 0.0, 0.4218], ["C", 0.1667, 0.3333, 0.4218], ["C", 0.3333, 0.6667, 0.4218], ["C", 0.3333, 0.1667, 0.4218], ["C", 0.5, 0.5, 0.4218], ["C", 0.6667, 0.8333, 0.4218], ["C", 0.5, 1.0, 0.4218], ["C", 0.6667, 0.3333, 0.4218], ["C", 0.8333, 0.6667, 0.4218], ["C", 0.8333, 0.1667, 0.4218], ["Si", 1.0, 0.5, 0.3802], ["Si", 0.1667, 0.8333, 0.3802], ["Si", 0.0, 0.0, 0.3802], ["Si", 0.1667, 0.3333, 0.3802], ["Si", 0.3333, 0.6667, 0.3802], ["Si", 0.3333, 0.1667, 0.3802], ["Si", 0.5, 0.5, 0.3802], ["Si", 0.6667, 0.8333, 0.3802], ["Si", 0.5, 1.0, 0.3802], ["Si", 0.6667, 0.3333, 0.3802], ["Si", 0.8333, 0.6667, 0.3802], ["Si", 0.8333, 0.1667, 0.3802], ["C", 0.1667, 0.6667, 0.3664], ["C", 0.3333, 0.0, 0.3664], ["C", 0.1667, 0.1667, 0.3664], ["C", 0.3333, 0.5, 0.3664], ["C", 0.5, 0.8333, 0.3664], ["C", 0.5, 0.3333, 0.3664], ["C", 0.6667, 0.6667, 0.3664], ["C", 0.8333, 0.0, 0.3664], ["C", 0.6667, 0.1667, 0.3664], ["C", 0.8333, 0.5, 0.3664], ["C", 0.0, 0.8333, 0.3664], ["C", 0.0, 0.3333, 0.3664], ["H", 0.1667, 0.6667, 0.3429], ["H", 0.3333, 0.0, 0.3429], ["H", 0.1667, 0.1667, 0.3429], ["H", 0.3333, 0.5, 0.3429], ["H", 0.5, 0.8333, 0.3429], ["H", 0.5, 0.3333, 0.3429], ["H", 0.6667, 0.6667, 0.3429], ["H", 0.8333, 0.0, 0.3429], ["H", 0.6667, 0.1667, 0.3429], ["H", 0.8333, 0.5, 0.3429], ["H", 0.0, 0.8333, 0.3429], ["H", 0.0, 0.3333, 0.3429], ["Si", 0.9979, 0.4981, 0.9999], ["Si", 0.1649, 0.8359, 0.0012], ["Si", 0.999, 0.9979, 0.002], ["Si", 0.1626, 0.3331, 0.0026], ["Si", 0.3294, 0.6678, 0.9972], ["Si", 0.3302, 0.1662, 0.0], ["Si", 0.4934, 0.4997, 0.9988], ["Si", 0.668, 0.8361, 0.9995], ["Si", 0.4989, 0.0037, 0.9981], ["Si", 0.666, 0.3328, 0.9992], ["Si", 0.8314, 0.663, 0.0002], ["Si", 0.8352, 0.1654, 0.0002], ["C", 0.1658, 0.6676, 0.0126], ["C", 0.3332, 0.0016, 0.0137], ["C", 0.1653, 0.1655, 0.0146], ["C", 0.3308, 0.5033, 0.0138], ["C", 0.4983, 0.8344, 0.0116], ["C", 0.4985, 0.3341, 0.0125], ["C", 0.6641, 0.666, 0.0125], ["C", 0.8326, 0.9991, 0.0145], ["C", 0.6669, 0.1664, 0.0127], ["C", 0.8312, 0.4981, 0.014], ["C", 0.9969, 0.8308, 0.0148], ["C", 0.9967, 0.3328, 0.0147], ["Si", 0.167, 0.6665, 0.0548], ["Si", 0.3337, 0.0006, 0.0551], ["Si", 0.1666, 0.1661, 0.0557], ["Si", 0.3333, 0.5015, 0.055], ["Si", 0.4993, 0.8333, 0.0543], ["Si", 0.4998, 0.3337, 0.0547], ["Si", 0.6661, 0.6663, 0.0547], ["Si", 0.8328, 0.9995, 0.0556], ["Si", 0.6668, 0.1666, 0.0547], ["Si", 0.8328, 0.4994, 0.0552], ["Si", 0.9991, 0.8324, 0.0558], ["Si", 0.9987, 0.3331, 0.0556], ["C", 0.1667, 0.5, 0.0689], ["C", 0.3333, 0.8333, 0.0689], ["C", 0.1667, 1.0, 0.0689], ["C", 0.3333, 0.3333, 0.0689], ["C", 0.5, 0.6667, 0.0689], ["C", 0.5, 0.1667, 0.0689], ["C", 0.6667, 0.5, 0.0689], ["C", 0.8333, 0.8333, 0.0689], ["C", 0.6667, 1.0, 0.0689], ["C", 0.8333, 0.3333, 0.0689], ["C", 0.0, 0.6667, 0.0689], ["C", 0.0, 0.1667, 0.0689], ["Si", 0.1667, 0.5, 0.1105], ["Si", 0.3333, 0.8333, 0.1105], ["Si", 0.1667, 1.0, 0.1105], ["Si", 0.3333, 0.3333, 0.1105], ["Si", 0.5, 0.6667, 0.1105], ["Si", 0.5, 0.1667, 0.1105], ["Si", 0.6667, 0.5, 0.1105], ["Si", 0.8333, 0.8333, 0.1105], ["Si", 0.6667, 1.0, 0.1105], ["Si", 0.8333, 0.3333, 0.1105], ["Si", 0.0, 0.6667, 0.1105], ["Si", 0.0, 0.1667, 0.1105], ["C", 0.1667, 0.6667, 0.1243], ["C", 0.3333, 0.0, 0.1243], ["C", 0.1667, 0.1667, 0.1243], ["C", 0.3333, 0.5, 0.1243], ["C", 0.5, 0.8333, 0.1243], ["C", 0.5, 0.3333, 0.1243], ["C", 0.6667, 0.6667, 0.1243], ["C", 0.8333, 0.0, 0.1243], ["C", 0.6667, 0.1667, 0.1243], ["C", 0.8333, 0.5, 0.1243], ["C", 0.0, 0.8333, 0.1243], ["C", 0.0, 0.3333, 0.1243], ["Si", 0.1667, 0.6667, 0.1657], ["Si", 0.3333, 0.0, 0.1657], ["Si", 0.1667, 0.1667, 0.1657], ["Si", 0.3333, 0.5, 0.1657], ["Si", 0.5, 0.8333, 0.1657], ["Si", 0.5, 0.3333, 0.1657], ["Si", 0.6667, 0.6667, 0.1657], ["Si", 0.8333, 0.0, 0.1657], ["Si", 0.6667, 0.1667, 0.1657], ["Si", 0.8333, 0.5, 0.1657], ["Si", 0.0, 0.8333, 0.1657], ["Si", 0.0, 0.3333, 0.1657], ["C", 1.0, 0.5, 0.1794], ["C", 0.1667, 0.8333, 0.1794], ["C", 0.0, 0.0, 0.1794], ["C", 0.1667, 0.3333, 0.1794], ["C", 0.3333, 0.6667, 0.1794], ["C", 0.3333, 0.1667, 0.1794], ["C", 0.5, 0.5, 0.1794], ["C", 0.6667, 0.8333, 0.1794], ["C", 0.5, 1.0, 0.1794], ["C", 0.6667, 0.3333, 0.1794], ["C", 0.8333, 0.6667, 0.1794], ["C", 0.8333, 0.1667, 0.1794], ["Si", 1.0, 0.5, 0.2209], ["Si", 0.1667, 0.8333, 0.2209], ["Si", 0.0, 0.0, 0.2209], ["Si", 0.1667, 0.3333, 0.2209], ["Si", 0.3333, 0.6667, 0.2209], ["Si", 0.3333, 0.1667, 0.2209], ["Si", 0.5, 0.5, 0.2209], ["Si", 0.6667, 0.8333, 0.2209], ["Si", 0.5, 1.0, 0.2209], ["Si", 0.6667, 0.3333, 0.2209], ["Si", 0.8333, 0.6667, 0.2209], ["Si", 0.8333, 0.1667, 0.2209], ["C", 0.1667, 0.6667, 0.2348], ["C", 0.3333, 0.0, 0.2348], ["C", 0.1667, 0.1667, 0.2348], ["C", 0.3333, 0.5, 0.2348], ["C", 0.5, 0.8333, 0.2348], ["C", 0.5, 0.3333, 0.2348], ["C", 0.6667, 0.6667, 0.2348], ["C", 0.8333, 0.0, 0.2348], ["C", 0.6667, 0.1667, 0.2348], ["C", 0.8333, 0.5, 0.2348], ["C", 0.0, 0.8333, 0.2348], ["C", 0.0, 0.3333, 0.2348], ["H", 0.1667, 0.6667, 0.2583], ["H", 0.3333, 0.0, 0.2583], ["H", 0.1667, 0.1667, 0.2583], ["H", 0.3333, 0.5, 0.2583], ["H", 0.5, 0.8333, 0.2583], ["H", 0.5, 0.3333, 0.2583], ["H", 0.6667, 0.6667, 0.2583], ["H", 0.8333, 0.0, 0.2583], ["H", 0.6667, 0.1667, 0.2583], ["H", 0.8333, 0.5, 0.2583], ["H", 0.0, 0.8333, 0.2583], ["H", 0.0, 0.3333, 0.2583], ["Hf", 0.8624, 0.0258, 0.7815], ["O", 0.8395, 0.6758, 0.6365], ["O", 0.1608, 0.6278, 0.873], ["N", 0.1769, 0.8391, 0.6409], ["O", 0.4324, 0.7312, 0.9019], ["Hf", 0.9166, 0.3487, 0.7717], ["N", 0.3169, 0.919, 0.8421], ["O", 0.1592, 0.8512, 0.9654], ["O", 0.7946, 0.3669, 0.8034], ["Nb", 0.1666, 0.283, 0.6783], ["O", 0.6735, 0.3363, 0.9632], ["O", 0.981, 0.9944, 0.7565], ["N", 0.9721, 0.7566, 0.8437], ["O", 0.0654, 0.1757, 0.9212], ["Nb", 0.1258, 0.6741, 0.7611], ["O", 0.1893, 0.4596, 0.6925], ["O", 0.2448, 0.9574, 0.7089], ["O", 0.6118, 0.6519, 0.9094], ["O", 0.3699, 0.3626, 0.693], ["O", 0.3188, 0.7566, 0.7501], ["N", 0.7951, 0.1447, 0.7551], ["O", 0.797, 0.0569, 0.9022], ["N", 0.669, 0.3481, 0.6394], ["Nb", 0.1518, 0.6705, 0.6612], ["N", 0.531, 0.1294, 0.8893], ["O", 0.8451, 0.1449, 0.9643], ["O", 0.011, 0.6599, 0.9179], ["O", 0.5157, 0.697, 0.6973], ["Nb", 0.8192, 0.1323, 0.7129], ["Hf", 0.5143, 0.6267, 0.7949], ["Nb", 0.4736, 0.3995, 0.7316], ["Nb", 0.9925, 0.8013, 0.9404], ["O", 0.493, 0.0187, 0.9624], ["Hf", 0.8695, 0.6234, 0.7159], ["O", 0.907, 0.883, 0.916], ["Nb", 0.8219, 0.7714, 0.8285], ["N", 0.4706, 0.5028, 0.9606], ["O", 0.4522, 0.6833, 0.8328], ["Hf", 0.6741, 0.1763, 0.6609], ["N", 0.1206, 0.6662, 0.8015], ["Hf", 0.8333, 0.4665, 0.9361], ["N", 0.495, 0.9968, 0.6418], ["Hf", 0.5028, 0.8163, 0.6652], ["O", 0.6697, 0.0496, 0.8382], ["O", 0.9891, 0.9864, 0.6361], ["Hf", 0.8198, 0.0331, 0.8582], ["O", 0.3324, 0.6711, 0.6368], ["Hf", 0.411, 0.0759, 0.929], ["N", 0.3095, 0.7646, 0.6882], ["Nb", 0.1455, 0.739, 0.841], ["Nb", 0.8524, 0.0073, 0.9377], ["O", 0.4795, 0.4765, 0.8657], ["N", 0.0008, 0.1507, 0.7026], ["O", 0.9144, 0.3641, 0.911], ["N", 0.4999, 0.1865, 0.685], ["Hf", 0.0724, 0.9828, 0.7181], ["Nb", 0.3202, 0.0241, 0.6712], ["O", 0.9932, 0.4927, 0.9644], ["Nb", 0.5059, 0.0731, 0.8499], ["O", 0.3341, 0.6764, 0.9597], ["O", 0.5435, 0.3338, 0.7661], ["Hf", 0.2217, 0.6794, 0.9147], ["Nb", 0.5219, 0.6804, 0.9401], ["O", 0.9927, 0.6104, 0.6879], ["O", 0.3533, 0.1781, 0.6377], ["O", 0.2603, 0.2475, 0.7448], ["O", 0.0224, 0.2455, 0.7914], ["O", 0.3251, 0.1703, 0.9633], ["N", 0.3765, 0.2408, 0.9081], ["Nb", 0.6285, 0.3806, 0.8037], ["O", 0.9168, 0.9886, 0.8238], ["N", 0.7206, 0.8016, 0.8604], ["O", 0.9985, 0.2354, 0.861], ["N", 0.1379, 0.4741, 0.7553], ["O", 0.8186, 0.2855, 0.6964], ["O", 0.1829, 0.101, 0.6797], ["O", 0.0353, 0.7792, 0.7433], ["N", 0.4413, 0.5392, 0.7509], ["Nb", 0.2117, 0.3555, 0.7714], ["O", 0.5029, 0.4865, 0.6379], ["Nb", 0.5445, 0.373, 0.6666], ["O", 0.1558, 0.3119, 0.6379], ["N", 0.8421, 0.6588, 0.9618], ["Nb", 0.0414, 0.3089, 0.8987], ["O", 0.992, 0.9817, 0.9658], ["O", 0.0262, 0.505, 0.6359], ["N", 0.6668, 0.5735, 0.8111], ["O", 0.1584, 0.3265, 0.9677], ["Hf", 0.3347, 0.6275, 0.7181], ["Nb", 0.8437, 0.8303, 0.657], ["O", 0.2309, 0.4554, 0.9107], ["O", 0.8269, 0.1703, 0.6366], ["N", 0.6441, 0.4823, 0.7052], ["Nb", 0.5194, 0.6656, 0.8702], ["N", 0.6795, 0.8437, 0.9604], ["O", 0.6608, 0.9988, 0.6893], ["O", 0.6984, 0.4419, 0.9015], ["N", 0.8897, 0.8195, 0.6975], ["N", 0.5253, 0.2589, 0.8372], ["Hf", 0.2897, 0.3204, 0.9389], ["O", 0.6984, 0.82, 0.7897], ["Nb", 0.5282, 0.331, 0.8816], ["O", 0.2782, 0.8841, 0.9139], ["O", 0.9103, 0.5082, 0.7488], ["O", 0.3338, 0.4256, 0.8033], ["N", 0.6754, 0.8236, 0.6398]]}, "definitions": "The barrier for holes is the channel's valence edge less the insulator's, and that for electrons is the insulator's conduction edge less the channel's. By our own rule, the glass's valence edge passes over one filled level for every 20 anions, which in oxides usually puts it 0.2 to 0.7 eV under the highest, and with nitrogen can put it further. Its conduction edge passes over up to as many empty levels that are spread over fewer than ten atoms.", "run_times": ["r²SCAN and HSE06 on the channel's crystal (8 atoms): 8 s on 16 vCPUs (Intel Xeon).", "melt, quench and vibrations of the glass with PET-MAD, 6 runs (105 atoms): 1,470 to 2,579 s each on 4 vCPUs (AMD EPYC).", "r²SCAN relaxation of the glass in the DFT code, 6 runs (105 atoms): 339 to 1,140 s each on 16 vCPUs (AMD EPYC, Intel Xeon).", "levels of the glass in the DFT code, once with HSE06 and twice with dielectric-dependent PBE0, 6 runs (105 atoms): 449 to 666 s each on 16 vCPUs (AMD EPYC, Intel Xeon).", "melt and quench of the insulator on the channel with PET-MAD, 10 runs (274 atoms): 1,014 to 1,806 s each on 16 vCPUs (AMD EPYC, Intel Xeon).", "r²SCAN relaxation of the stack in the DFT code, 10 runs (370 atoms): 288 to 657 s each on 16 vCPUs (AMD EPYC, Intel Xeon)."]}